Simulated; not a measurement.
{"formula": "MgIn12Sn3", "space_group": "P4/mmm", "property": "Mössbauer parameters", "of": {"nucleus": "119Sn"}, "method": {"name": "r²SCAN", "program": "dft", "known_error": "In our tests its isomer shifts missed 27 measured ones by 0.12 mm/s on average, and its splittings were typically a quarter off, and too large for tin(II)."}, "notes": ["The parameters are for atoms at rest. Velocities are for the γ ray of 23.87 keV. The splitting has the sign of eQVzz, for the excited level's tabulated quadrupole moment Q of −132 mb (Stone, IAEA, INDC(NDS)-0833, 2021). A site's number counts its element's sites in the structure's order.", "The isomer shift is against CaSnO₃ or SnO₂, from the density at the nucleus by a straight line that is fitted to the measured shifts of 27 sites. How well it ranks similar crystals hasn't been tested.", "Spin–orbit coupling is left out, which can move the gradients at and beside In and Sn. In our tests it moved some heavy elements' by next to nothing, and Bi's in Bi₂Se₃ by over half.", "The remaining notes are on the crystal's structure and ground state.", "r²SCAN puts grey tin, the reference for Sn, about 0.1 eV per atom too far below white tin, the metal (against the real difference in Mehl et al., arXiv:2010.07168). So a metal's formation energy can be about 0.1 eV too high for each Sn atom, as our fit to measured intermetallics also finds, with a wide scatter. That changes its energy above the hull only where elemental Sn is a competing phase."], "values": {"sites": {"Sn1": {"isomer_shift_mm_per_s": 2.83, "quadrupole_splitting_mm_per_s": -0.41, "Vzz_1e21_V_per_m2": 4.89, "asymmetry": 0, "Vzz_axis": "along c"}, "Sn2": {"isomer_shift_mm_per_s": 2.87, "quadrupole_splitting_mm_per_s": -0.41, "Vzz_1e21_V_per_m2": 4.95, "asymmetry": 0, "Vzz_axis": "along c"}}, "mean_isomer_shift_mm_per_s": 2.85}, "structure": {"cell": {"a": 4.539, "c": 20.242}, "sites": [["Mg", "1a", 0, 0, 0], ["In", "1c", 0.5, 0.5, 0], ["In", "1d", 0.5, 0.5, 0.5], ["In", "2h", 0.5, 0.5, 0.2444], ["In", "4i", 0, 0.5, 0.1175], ["In", "4i", 0, 0.5, 0.3719], ["Sn", "1b", 0, 0, 0.5], ["Sn", "2g", 0, 0, 0.2434]], "relaxed_in": "r²SCAN", "starting_structure": "a calculated one from the Alexandria database"}, "ground_state": {"method": "r²SCAN", "program": "dft", "energy_above_hull_meV_per_atom": 54, "magnetic_order": "none"}, "notes_on_the_results": {"notes": ["At Sn1, a coarser mesh of k-points changes the quadrupole splitting by 0.03 mm/s.", "At Sn2, a coarser mesh of k-points changes the quadrupole splitting by 0.06 mm/s.", "By Löwdin's projections, Sn1's valence shell holds 1.57 s and 2.28 p electrons, of which the p orbital along the axis of Vzz holds 0.72 electrons, and the two across it 0.78 each on average; Sn2's valence shell holds 1.58 s and 2.26 p electrons, of which the p orbital along the axis of Vzz holds 0.71 electrons, and the two across it 0.77 each on average. These counts move charge from anions to cations, so they compare only between sites with like neighbours, and to about 0.03 electron. In our tests an imbalance of under 0.2 electron followed the gradient poorly. In a few test crystals an s electron was worth about +3.6 mm/s of shift, and a p electron −0.4."]}, "run_times": {"this_property": ["r²SCAN single point with electric field gradients, 2 runs (16 atoms): 12 s (256 k-points) and 21 s (484 k-points) on 16 vCPUs.", "r²SCAN single point (16 atoms, 512 k-points): 40 s on 16 vCPUs (Intel Xeon).", "Together these used 19 vCPU-minutes."]}}